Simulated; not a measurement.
{"series": "Competing phases: rutile TiO₂ with n times 1 Sb for Ti and 1 N for O, in the lowest arrangement found, stress-free", "what_changes": "the share", "about": "These values are gathered from the members' own records, and the series may have further members that aren't given here. A pair of members is compared in the methods that have both. The methods disagree on it if two put it in opposite orders, each by more than any stated margin, and it's otherwise too close to tell if one is within that margin. Signs are counted likewise. A percentage is null where the mean size is within the margin. Agreement between methods doesn't show that they're right.", "quantities": [{"quantity": "the anatase phase's energy over the rutile one's, in meV per formula unit", "methods_and_checks": [{"for": ["n = 0"], "about": "DFT in VASP at 0 K, in small ordered cells, from structures that the learned potential PET-MAD proposed. Each functional has its own relaxations, but for HSE06, which is on the r²SCAN+rVV10 structures. Of the checks against measurements that bear on such cells, r²SCAN+rVV10 passed none and missed 1, as the members' records say. Every method here puts undoped anatase, brookite and α-PbO₂-type TiO₂ below rutile, though all three are measured to lie above it."}, {"for": ["n = 1 in 16 formula units, Ti₁₅SbO₃₁N", "n = 1 in 8 formula units, Ti₇SbO₁₅N", "n = 2 in 8 formula units, Ti₆Sb₂O₁₄N₂"], "about": "DFT in VASP at 0 K, in small ordered cells, from structures that the learned potential PET-MAD proposed. Each functional has its own relaxations, but for HSE06, which is on the r²SCAN+rVV10 structures. Of the checks against measurements that bear on such cells, r²SCAN+rVV10 passed none and missed 1, as the members' records say. A doped cell is one arrangement in one shape of cell, either of which can decide the sign of a change. Every method here puts undoped anatase, brookite and α-PbO₂-type TiO₂ below rutile, though all three are measured to lie above it."}], "members": [{"member": "n = 0", "r²SCAN+rVV10": -4.3, "PBEsol": -62.8, "LDA": -34.6, "HSE06": -91.3}, {"member": "n = 1 in 16 formula units, Ti₁₅SbO₃₁N", "r²SCAN+rVV10": 12.8, "PBEsol": -47.4, "LDA": -18.3, "HSE06": -77.8}, {"member": "n = 1 in 8 formula units, Ti₇SbO₁₅N", "r²SCAN+rVV10": 39.0, "PBEsol": -23.6, "LDA": 5.7, "HSE06": -49.0}, {"member": "n = 2 in 8 formula units, Ti₆Sb₂O₁₄N₂", "note": "As the cell repeats, its added Sb atoms form endless rows of sites under 4.7 Å apart.", "r²SCAN+rVV10": 64.6, "PBEsol": -6.8, "LDA": 22.6, "HSE06": -26.6}], "agreement": {"margin": 1.5, "all methods": {"on_each_member's_sign": {"agree": 1, "disagree": 3}, "on_each_pair's_order": {"agree": 6, "disagree": 0}}, "PBEsol against r²SCAN+rVV10": {"on_each_member's_sign": {"agree": 1, "disagree": 3}, "on_each_pair's_order": {"agree": 6, "disagree": 0}, "mean_difference": -63.2, "mean_absolute_difference_as_percent_of_the_mean_size": 209.4, "mean_absolute_difference_in_changes_between_members_as_percent_of_their_mean_size": 17.6}, "LDA against r²SCAN+rVV10": {"on_each_member's_sign": {"agree": 3, "disagree": 1}, "on_each_pair's_order": {"agree": 6, "disagree": 0}, "mean_difference": -34.2, "mean_absolute_difference_as_percent_of_the_mean_size": 113.3, "mean_absolute_difference_in_changes_between_members_as_percent_of_their_mean_size": 16.0}, "HSE06 against r²SCAN+rVV10": {"on_each_member's_sign": {"agree": 1, "disagree": 3}, "on_each_pair's_order": {"agree": 6, "disagree": 0}, "mean_difference": -89.2, "mean_absolute_difference_as_percent_of_the_mean_size": 295.6, "mean_absolute_difference_in_changes_between_members_as_percent_of_their_mean_size": 6.5}}}, {"quantity": "the α-PbO₂-type phase's energy over the rutile one's, in meV per formula unit", "methods_and_checks": [{"for": ["n = 0"], "about": "DFT in VASP at 0 K, in small ordered cells, from structures that the learned potential PET-MAD proposed. Each functional has its own relaxations, but for HSE06, which is on the r²SCAN+rVV10 structures. Of the checks against measurements that bear on such cells, r²SCAN+rVV10 passed none and missed 1, as the members' records say. Every method here puts undoped anatase, brookite and α-PbO₂-type TiO₂ below rutile, though all three are measured to lie above it."}, {"for": ["n = 1 in 16 formula units, Ti₁₅SbO₃₁N", "n = 1 in 8 formula units, Ti₇SbO₁₅N", "n = 2 in 8 formula units, Ti₆Sb₂O₁₄N₂"], "about": "DFT in VASP at 0 K, in small ordered cells, from structures that the learned potential PET-MAD proposed. Each functional has its own relaxations, but for HSE06, which is on the r²SCAN+rVV10 structures. Of the checks against measurements that bear on such cells, r²SCAN+rVV10 passed none and missed 1, as the members' records say. A doped cell is one arrangement in one shape of cell, either of which can decide the sign of a change. Every method here puts undoped anatase, brookite and α-PbO₂-type TiO₂ below rutile, though all three are measured to lie above it."}], "members": [{"member": "n = 0", "r²SCAN+rVV10": -26.6, "PBEsol": -22.4, "LDA": -28.5, "HSE06": -6.2}, {"member": "n = 1 in 16 formula units, Ti₁₅SbO₃₁N", "r²SCAN+rVV10": -26.1, "PBEsol": -23.3, "LDA": -29.9, "HSE06": -8.9}, {"member": "n = 1 in 8 formula units, Ti₇SbO₁₅N", "r²SCAN+rVV10": -15.2, "PBEsol": -14.8, "LDA": -21.7, "HSE06": 4.4}, {"member": "n = 2 in 8 formula units, Ti₆Sb₂O₁₄N₂", "note": "As the cell repeats, its added Sb atoms form endless rows of sites under 4.7 Å apart.", "r²SCAN+rVV10": -33.4, "PBEsol": -32.1, "LDA": -40.6, "HSE06": -12.3}], "agreement": {"margin": 1.5, "all methods": {"on_each_member's_sign": {"agree": 3, "disagree": 1}, "on_each_pair's_order": {"agree": 5, "disagree": 0, "too_close_to_tell": 1}}, "PBEsol against r²SCAN+rVV10": {"on_each_member's_sign": {"agree": 4, "disagree": 0}, "on_each_pair's_order": {"agree": 5, "disagree": 0, "too_close_to_tell": 1}, "mean_difference": 2.17, "mean_absolute_difference_as_percent_of_the_mean_size": 8.6, "mean_absolute_difference_in_changes_between_members_as_percent_of_their_mean_size": 23.4}, "LDA against r²SCAN+rVV10": {"on_each_member's_sign": {"agree": 4, "disagree": 0}, "on_each_pair's_order": {"agree": 5, "disagree": 0, "too_close_to_tell": 1}, "mean_difference": -4.85, "mean_absolute_difference_as_percent_of_the_mean_size": 19.2, "mean_absolute_difference_in_changes_between_members_as_percent_of_their_mean_size": 33.8}, "HSE06 against r²SCAN+rVV10": {"on_each_member's_sign": {"agree": 3, "disagree": 1}, "on_each_pair's_order": {"agree": 5, "disagree": 0, "too_close_to_tell": 1}, "mean_difference": 19.6, "mean_absolute_difference_as_percent_of_the_mean_size": 77.3, "mean_absolute_difference_in_changes_between_members_as_percent_of_their_mean_size": 22.7}}}]}